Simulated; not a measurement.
{"formula": "PuF3", "space_group": "P6_3/mmc", "property": "Bader charges", "method": {"name": "r²SCAN+U (U = 1 eV on Pu), with Bader's analysis of the density", "program": "our DFT code", "known_error": "In our tests on over 100 crystals, our DFT code's and VASP's mean charges of an element differed by 0.01 e in the median, and by about 0.3 e at most, in perchlorates, where our DFT code's match a calculation with all the electrons."}, "notes": ["A Bader charge is not an oxidation state: in a salt it's usually smaller, and in an alloy it also counts how the atoms share the space.", "Our own script averages the atoms' charges, and gives any maximum of the density on a bond between two like atoms of a non-metal or metalloid to those atoms.", "The values leave out spin–orbit coupling.", "The remaining notes are on the crystal's structure and ground state.", "A real form can lie above another if it is made at high pressure or temperature. DFT can also misrank two forms, as r²SCAN puts rutile above anatase, and hcp Co above bcc.", "With spin–orbit coupling a gap in r²SCAN+U is usually too narrow, so it needn't be nearer the real one than the gap without.", "r²SCAN+U can choose the wrong magnetic order, or give one to a crystal that really has none."], "caution": "The crystal's structure or ground state is in some doubt; see the notes after the results.", "values": {"mean_charges_e": {"Pu": 2.38, "F": -0.79}, "mean_basin_volumes_Å3": {"Pu": 16.6, "F": 11.9}}, "structure": {"cell": {"a": 4.107, "c": 7.179}, "sites": [["Pu", "2c", "1/3", "2/3", 0.25], ["F", "2b", 0, 0, 0.25], ["F", "4f", "1/3", "2/3", 0.5792]], "relaxed_in": "r²SCAN+U (U = 1 eV on Pu)", "starting_structure": "a calculated one from the Materials Project"}, "ground_state": {"method": "r²SCAN+U", "program": "our DFT code", "energy_above_hull_meV_per_atom": 15, "magnetic_order": "ferromagnetic", "kind_of_order_is_decided_in_this_method": false}, "notes_on_the_results": {"notes": ["The remaining notes are on the crystal's structure and ground state.", "The crystal lies 15 meV per atom above another structure of this formula, one built by analogy with a form of NdF₃, in space group P-3c1.", "The ground state's moments on plutonium are the spins alone, without the orbital moments that spin–orbit coupling brings. The real moments on plutonium, and their order, may be quite different, or they may vanish.", "The magnetic order is undecided, since the lowest states are too close to rank with confidence."]}, "run_times": {"this_property": ["Our DFT code, r²SCAN+U single point with Bader charges (8 atoms, 864 k-points, spin-polarised): 37 s on 4 vCPUs (AMD EPYC)."]}}